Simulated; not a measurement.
{"formula": "Ba3CuSb2O9", "space_group": "Cc", "property": "altermagnetism and spin splitting", "method": {"name": "r²SCAN+U (U = 3 eV on Cu)", "program": "dft", "known_error": "Its classing of a given order agreed with a second analysis for all 137 antiferromagnets in our tests, so it is as sure as the calculated order and structure."}, "notes": ["In the calculated order, spins are opposed in all of the Cu–Cu pairs at 5.80 Å and in none at 5.82 Å. The real crystal's pattern can be another.", "The values leave out spin–orbit coupling.", "The remaining notes are on the crystal's structure and ground state.", "In our tests on ten oxides and oxychlorides of divalent Cu, the gap in r²SCAN with a U missed measured ones by 0.4 eV on average, and was from 1.0 too narrow to 0.4 too wide.", "r²SCAN+U can choose the wrong magnetic order, or give one to a crystal that really has none.", "With a U, an order of the d orbitals can distort a crystal far more than it really does."], "structure": {"cell": {"a": 5.822, "b": 10.03, "c": 14.442, "beta": 91.73}, "sites": [["Ba", "4a", 0, 0.0036, 0], ["Ba", "4a", 0.0058, 0.3295, 0.8657], ["Ba", "4a", 0.0111, 0.3407, 0.1706], ["Cu", "4a", 0.006, 0.3374, 0.4057], ["Sb", "4a", 0.0001, 0.3251, 0.5944], ["Sb", "4a", 0.0145, 0.0079, 0.257], ["O", "4a", 0.0053, 0.1723, 0.3289], ["O", "4a", 0.0297, 0.1591, 0.6742], ["O", "4a", 0.2139, 0.2508, 0.5037], ["O", "4a", 0.2432, 0.2558, 0.0266], ["O", "4a", 0.248, 0.0728, 0.8393], ["O", "4a", 0.272, 0.4296, 0.3267], ["O", "4a", 0.2756, 0.412, 0.6633], ["O", "4a", 0.2766, 0.0868, 0.1819], ["O", "4a", 0.489, 0.0214, 0.009]], "relaxed_in": "r²SCAN+U (U = 3 eV on Cu)", "starting_structure": "a calculated one from the Materials Project"}, "values": {"is_altermagnet": false, "largest_spin_moment_within_a_sphere_μB": 0.69, "best_other_order_less_best_altermagnet_meV_per_magnetic_atom": -4.9}, "ground_state": {"method": "r²SCAN+U", "program": "dft", "energy_above_hull_meV_per_atom": 0, "magnetic_order": "antiferromagnetic"}, "notes_on_the_results": {"notes": ["It isn't an altermagnet, since a translation takes one spin's atoms to the other's, which makes the two spins' bands the same at every k-point. Of the orders that were searched, the best altermagnet lies 4.9 meV per Cu higher. That compares the best order of each sort on the structure and k-points of the search's rougher runs, and so leaves out what each gains by relaxing.", "The remaining notes are on the crystal's structure and ground state.", "The crystal's relaxation began in space group P6_3mc with 30 atoms in the primitive cell, and didn't keep that symmetry."]}}